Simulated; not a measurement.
{"material": "amorphous SiO₂/largely crystalline HfO₂ with an oxide layer of 75% Y and 25% Gd", "family": "dipole layers between amorphous silica and largely crystalline hafnia", "design": {"dopant": "Y", "codopant": "Gd", "share": 25}, "added_cations_1e14_per_cm2": {"Gd": 1.81, "Y": 5.44}, "method": "Learned potentials made this structure. NEP89 quenched the two films, and PET-MAD relaxed them, and then, with every mass set to 25 u, melted the middle of the stack at 5000 K, held it at 3200 K for 4.5 ps, cooled it to 1400 K in 9 ps and then to 100 K, and relaxed it. r²SCAN in VASP at 420 eV (PAW, Γ point, dipole correction) then relaxed it for up to 12 steps, towards 0.12 eV/Å. Atoms tagged 0 stayed where the potentials put them, and those tagged 2 moved as one body. A threshold shift is the vacuum step of a blank, which is the same stack with a layer of HfO₂, less this stack's. The learned potential is poor for open 4f shells, so it melted Y in place of Gd, and only the DFT relaxation tells the two apart. There Gd is trivalent, with its 4f electrons held in the core, so their levels are left out of the gap. Our DFT code has no PAW file of Eu, Gd or Yb with 4f in the core, so VASP calculated these cells. The undoped ones are our DFT code's.", "check_against_measurements": "This method missed its check: for six elements, differences between mean shifts were 0.32 V off, where 0.25 was allowed and predicting no change gives 0.44. That supports a large change's direction, and not its size. The other quantities are unchecked. Measured with Gd alone, in other stacks: about −0.35 V from a cap of unknown dose, though +0.11 V without the gate's silicon overlayer (Caraveo-Frescas et al., Applied Physics Letters, 2012). Measured with Y alone, in other stacks: −0.14 V for 0.1 nm of its oxide, and −0.22 V for 0.7 nm (Zheng et al., IEEE Transactions on Electron Devices, 2022).", "limits": "There is no silicon channel, gate metal or fixed charge, and the layer was put at the interface by hand. The potentials have no explicit long-range electrostatics. PET-MAD's energies favour large dipoles more than r²SCAN's do, so it probably exaggerates differences between layers. The slab's free faces can set its gap. The melt's height is fixed by an assumed volume for each oxide, which the added thickness mostly repeats.", "note": "This is one small glass. Its step scatters from glass to glass by 0.6 to 1.2 V, depending on the layer, so only the mean of many is a prediction. A state's shares are of its weight inside VASP's PAW spheres, and another division would give other shares.", "zero_of_the_shifts": "The blank only adds HfO₂ to HfO₂, which should shift nothing, yet its vacuum step lies 0.26 ± 0.05 V from that of the stack with no layer, for an unknown cause. So the zero of these shifts is unsure by about that much, and those from the blank were mostly more negative than the measured ones.", "threshold_shift_of_all_cells_V": {"mean": -0.417, "standard_error": 0.066, "cells": 128, "mean_from_the_stack_with_no_layer": -0.152}, "r2SCAN": {"vacuum_step_hafnia_less_silica_eV": -1.838, "slab_gap_eV": 3.608, "highest_filled_state_shares": {"O": 0.85, "Si": 0.0, "Hf": 0.02, "Gd": 0.05, "Y": 0.07}, "lowest_empty_state_shares": {"O": 0.14, "Si": 0.0, "Hf": 0.86, "Gd": 0.0, "Y": 0.0}, "threshold_shift_V": 0.87, "largest_force_left_eV_per_angstrom": 0.258, "dopants": {"Gd": {"effective_coordination_number": 4.84, "oxygen_bond_angstrom": 2.296, "share_of_its_oxygens_on_Si": 0.73, "share_of_its_oxygens_on_Hf": 0.27}, "Y": {"effective_coordination_number": 5.31, "oxygen_bond_angstrom": 2.271, "share_of_its_oxygens_on_Si": 0.56, "share_of_its_oxygens_on_Hf": 0.44}}, "Si_O_Si_bridges": 40, "oxygens_on_one_Si": 16, "O_O_bonds": 0}, "structure_from_the_learned_potentials": {"cell_angstrom": [10.5, 10.5, 29.0], "elements": "O O O Si O O Si O O Si Si Si O O Si Si O Si O Si O Si Si Si O O Si O Si O O O Si Si O O Si O O Si O O Si O O O O O O O O O O Si O Si Si O O Si O O O O O O O O Si O O O O Hf Hf O O O O O O O O Hf Hf O O Hf O O O Hf O O O O Hf Hf O O O O Hf O Hf O O O Hf O Hf Hf O O O O O Hf Hf Hf O O O Hf Hf O O Hf O Hf O O O Hf O Hf O O O O Hf O Hf O Gd Y O Gd O Y O O Y Y O O O O O O O Y Y O", "tags": "01101111001111000100001000001101110101111011110100001100111001111000101021211221222121121211111111222211122221221211122112212211122222112112221111111111111111111111", "positions_angstrom": [[9.99, 1.163, 5.428], [7.239, 0.988, 11.319], [1.238, 9.789, 14.005], [6.334, 0.602, 7.218], [10.421, 8.416, 9.356], [7.758, 5.01, 12.677], [7.206, 6.304, 11.826], [0.057, 9.331, 11.77], [8.33, 4.993, 7.92], [7.31, 4.896, 9.185], [0.339, 1.811, 9.303], [4.507, 8.831, 9.911], [8.25, 9.258, 10.375], [0.032, 2.915, 10.492], [10.016, 8.405, 7.809], [2.273, 7.023, 7.038], [2.165, 5.665, 6.14], [8.183, 7.993, 14.042], [5.89, 4.426, 8.504], [10.462, 2.546, 6.217], [2.137, 4.033, 8.209], [7.879, 7.685, 5.995], [3.79, 3.392, 11.381], [8.198, 4.75, 6.304], [9.816, 9.944, 7.308], [5.176, 10.099, 6.666], [4.969, 8.501, 6.888], [7.59, 0.715, 6.199], [7.641, 2.72, 15.48], [7.213, 6.206, 10.195], [8.616, 7.689, 7.432], [4.042, 1.91, 10.702], [0.868, 3.991, 11.46], [9.82, 9.514, 10.37], [2.608, 6.528, 8.563], [7.817, 3.705, 10.133], [9.007, 10.452, 5.983], [2.254, 3.358, 11.977], [3.714, 4.589, 10.241], [7.067, 10.332, 10.204], [2.094, 0.451, 11.744], [3.49, 7.952, 6.443], [4.437, 7.493, 12.543], [7.898, 7.63, 12.435], [9.985, 0.555, 9.852], [6.306, 2.355, 16.356], [8.546, 9.016, 5.231], [10.351, 4.268, 12.673], [6.987, 0.029, 8.583], [0.841, 7.789, 7.087], [8.214, 6.169, 5.461], [1.482, 3.083, 5.856], [3.914, 7.811, 11.034], [0.805, 0.013, 12.621], [6.249, 7.796, 6.15], [5.566, 3.624, 7.105], [2.45, 5.134, 9.383], [8.226, 9.604, 14.272], [1.897, 1.469, 9.304], [2.477, 4.132, 6.624], [10.492, 2.224, 7.8], [4.873, 3.636, 12.488], [5.734, 9.544, 10.704], [3.43, 9.996, 9.642], [3.396, 6.982, 13.673], [5.664, 2.043, 7.418], [4.088, 3.887, 6.477], [4.992, 8.235, 8.477], [2.889, 0.821, 10.392], [6.736, 4.058, 6.057], [1.211, 5.224, 10.446], [9.41, 3.754, 5.874], [3.553, 0.337, 21.755], [8.9, 0.129, 19.67], [2.141, 5.594, 22.24], [2.4, 9.119, 20.097], [7.642, 0.219, 18.118], [8.762, 2.095, 23.72], [8.764, 9.091, 23.721], [2.341, 5.546, 20.077], [1.026, 0.344, 21.955], [6.277, 3.845, 21.955], [0.704, 9.095, 23.767], [4.886, 7.729, 15.328], [10.057, 0.343, 23.347], [2.408, 2.062, 20.031], [4.873, 9.036, 19.664], [2.142, 9.094, 22.24], [4.596, 0.978, 14.237], [8.762, 5.595, 23.722], [5.024, 5.699, 15.704], [8.817, 4.029, 19.586], [7.37, 3.855, 18.267], [5.058, 0.477, 17.998], [9.939, 5.881, 19.078], [2.028, 7.296, 18.179], [3.694, 7.295, 19.442], [6.533, 1.944, 18.298], [8.805, 7.338, 21.763], [3.512, 9.092, 23.713], [8.805, 0.339, 21.764], [0.703, 2.095, 23.768], [1.125, 9.214, 18.339], [4.866, 7.511, 17.662], [1.114, 5.395, 18.042], [6.278, 0.346, 21.955], [3.552, 3.841, 21.757], [1.024, 3.844, 21.952], [4.805, 7.344, 23.342], [10.479, 3.527, 18.508], [7.393, 9.095, 22.248], [2.14, 2.095, 22.24], [7.567, 9.096, 20.15], [5.951, 2.094, 23.768], [5.77, 9.412, 16.07], [7.637, 5.617, 20.182], [7.736, 4.379, 15.496], [4.805, 0.343, 23.34], [10.057, 3.843, 23.346], [1.343, 2.062, 18.032], [2.531, 0.233, 18.099], [1.027, 7.343, 21.954], [6.278, 7.345, 21.957], [3.656, 3.895, 19.682], [4.805, 3.844, 23.341], [5.952, 5.594, 23.769], [8.992, 2.071, 16.006], [6.167, 9.122, 18.005], [2.54, 3.843, 17.972], [7.392, 2.095, 22.247], [3.51, 2.092, 23.71], [3.512, 5.595, 23.712], [0.705, 5.593, 23.767], [10.057, 7.343, 23.346], [7.992, 2.052, 20.007], [8.636, 7.337, 19.638], [3.554, 7.34, 21.755], [5.01, 2.35, 19.604], [3.18, 8.703, 15.804], [8.802, 3.842, 21.764], [7.392, 5.595, 22.249], [5.952, 9.096, 23.768], [3.806, 0.328, 19.649], [10.042, 8.818, 19.51], [6.272, 0.205, 13.391], [8.505, 2.788, 11.875], [1.462, 1.536, 16.169], [5.915, 4.644, 13.986], [4.807, 5.477, 19.236], [1.389, 7.818, 14.997], [7.335, 2.379, 13.896], [5.181, 8.679, 13.384], [10.131, 0.388, 15.25], [9.588, 5.158, 14.551], [0.365, 9.096, 16.529], [5.613, 6.327, 12.343], [7.514, 7.495, 17.998], [10.258, 1.172, 13.056], [0.666, 5.675, 16.13], [9.666, 7.291, 14.333], [7.035, 7.176, 14.881], [3.688, 0.324, 15.93], [6.271, 5.684, 17.477], [0.038, 0.642, 18.673]]}, "structure_after_r2SCAN": {"cell_angstrom": [10.5, 10.5, 29.0], "elements": "O O O Si O O Si O O Si Si Si O O Si Si O Si O Si O Si Si Si O O Si O Si O O O Si Si O O Si O O Si O O Si O O O O O O O O O O Si O Si Si O O Si O O O O O O O O Si O O O O Hf Hf O O O O O O O O Hf Hf O O Hf O O O Hf O O O O Hf Hf O O O O Hf O Hf O O O Hf O Hf Hf O O O O O Hf Hf Hf O O O Hf Hf O O Hf O Hf O O O Hf O Hf O O O O Hf O Hf O Gd Y O Gd O Y O O Y Y O O O O O O O Y Y O", "tags": "01101111001111000100001000001101110101111011110100001100111001111000101021211221222121121211111111222211122221221211122112212211122222112112221111111111111111111111", "positions_angstrom": [[9.99, 1.163, 5.428], [7.227, 0.94, 11.317], [1.447, 9.852, 13.907], [6.334, 0.602, 7.218], [10.403, 8.402, 9.361], [7.784, 4.931, 12.648], [7.186, 6.222, 11.841], [0.098, 9.303, 11.757], [8.33, 4.993, 7.92], [7.31, 4.896, 9.185], [0.322, 1.736, 9.266], [4.496, 8.762, 9.904], [8.223, 9.216, 10.412], [0.126, 2.849, 10.457], [10.016, 8.405, 7.809], [2.273, 7.023, 7.038], [2.165, 5.665, 6.14], [8.254, 7.917, 14.023], [5.89, 4.426, 8.504], [10.462, 2.546, 6.217], [2.137, 4.033, 8.209], [7.879, 7.685, 5.995], [3.863, 3.31, 11.17], [8.198, 4.75, 6.304], [9.816, 9.944, 7.308], [5.176, 10.099, 6.666], [4.969, 8.501, 6.888], [7.59, 0.715, 6.199], [7.762, 2.713, 15.358], [7.188, 6.184, 10.209], [8.616, 7.689, 7.432], [4.015, 1.868, 10.4], [0.957, 3.918, 11.418], [9.792, 9.481, 10.382], [2.608, 6.528, 8.563], [7.856, 3.692, 10.094], [9.007, 10.452, 5.983], [2.373, 3.302, 11.893], [3.759, 4.6, 10.161], [7.042, 10.293, 10.198], [2.113, 0.5, 11.642], [3.49, 7.952, 6.443], [4.391, 7.336, 12.47], [7.836, 7.574, 12.448], [9.914, 0.538, 9.875], [6.387, 2.383, 16.162], [8.546, 9.016, 5.231], [10.437, 4.165, 12.627], [6.987, 0.029, 8.583], [0.841, 7.789, 7.087], [8.214, 6.169, 5.461], [1.482, 3.083, 5.856], [3.939, 7.664, 10.954], [0.861, 0.023, 12.538], [6.249, 7.796, 6.15], [5.566, 3.624, 7.105], [2.462, 5.139, 9.363], [8.348, 9.526, 14.239], [1.839, 1.276, 9.137], [2.477, 4.132, 6.624], [10.492, 2.224, 7.8], [5.068, 3.433, 12.163], [5.694, 9.523, 10.692], [3.366, 9.857, 9.622], [3.277, 6.833, 13.514], [5.664, 2.043, 7.418], [4.088, 3.887, 6.477], [4.992, 8.235, 8.477], [2.871, 0.749, 10.238], [6.736, 4.058, 6.057], [1.248, 5.203, 10.455], [9.41, 3.754, 5.874], [3.831, 0.277, 21.388], [9.168, 0.051, 19.312], [2.419, 5.534, 21.873], [2.649, 9.116, 19.747], [7.958, 0.148, 17.742], [9.04, 2.035, 23.352], [9.042, 9.031, 23.353], [2.586, 5.465, 19.74], [1.304, 0.285, 21.587], [6.555, 3.786, 21.588], [0.982, 9.035, 23.399], [4.954, 7.651, 15.23], [10.336, 0.284, 22.98], [2.681, 1.994, 19.684], [5.1, 8.925, 19.341], [2.42, 9.034, 21.873], [4.607, 1.071, 14.071], [9.041, 5.536, 23.355], [5.08, 5.602, 15.488], [9.078, 3.992, 19.26], [7.639, 3.813, 17.974], [5.442, 0.394, 17.888], [10.166, 5.814, 18.721], [2.265, 7.232, 17.91], [3.97, 7.216, 19.106], [6.805, 1.893, 18.05], [9.083, 7.279, 21.395], [3.79, 9.032, 23.346], [9.084, 0.28, 21.396], [0.981, 2.035, 23.4], [1.405, 9.167, 18.021], [5.13, 7.462, 17.342], [1.377, 5.333, 17.774], [6.556, 0.287, 21.587], [3.83, 3.781, 21.389], [1.302, 3.784, 21.585], [5.083, 7.284, 22.974], [10.76, 3.473, 18.247], [7.671, 9.035, 21.88], [2.418, 2.035, 21.872], [7.831, 9.046, 19.808], [6.229, 2.034, 23.401], [5.899, 9.387, 15.772], [7.906, 5.578, 19.844], [7.838, 4.368, 15.368], [5.083, 0.283, 22.973], [10.336, 3.784, 22.979], [1.591, 2.026, 17.753], [2.821, 0.208, 17.673], [1.305, 7.284, 21.586], [6.556, 7.286, 21.589], [3.935, 3.852, 19.32], [5.083, 3.784, 22.974], [6.23, 5.534, 23.402], [9.086, 2.06, 15.924], [6.411, 9.096, 17.676], [2.784, 3.781, 17.637], [7.67, 2.035, 21.879], [3.788, 2.032, 23.343], [3.79, 5.536, 23.344], [0.983, 5.533, 23.399], [10.335, 7.283, 22.978], [8.258, 1.98, 19.673], [8.9, 7.289, 19.29], [3.832, 7.28, 21.388], [5.287, 2.368, 19.296], [3.222, 8.559, 15.654], [9.08, 3.783, 21.396], [7.67, 5.535, 21.881], [6.23, 9.036, 23.4], [4.047, 0.251, 19.298], [10.3, 8.755, 19.151], [6.293, 0.087, 13.424], [8.542, 2.7, 11.777], [1.458, 1.537, 15.874], [5.86, 4.31, 13.875], [5.054, 5.444, 18.899], [1.475, 7.659, 14.764], [7.448, 2.32, 13.799], [5.1, 8.567, 13.289], [10.089, 0.3, 15.155], [9.676, 5.093, 14.416], [0.508, 9.052, 16.288], [5.594, 6.192, 12.368], [7.777, 7.474, 17.688], [10.277, 1.126, 13.003], [0.853, 5.641, 15.888], [9.749, 7.222, 14.189], [7.159, 7.124, 14.943], [3.218, 0.232, 15.29], [6.606, 5.651, 17.073], [0.348, 0.581, 18.415]]}, "run_times": ["melt and quench of 2 cells with the learned potential PET-MAD, 64 runs (164 atoms): 2,762 to 4,802 s each on 4 vCPUs (AMD EPYC, Intel Xeon).", "r²SCAN relaxation in VASP, 128 runs (164 atoms): 996 to 7,577 s each on 16 vCPUs (AMD EPYC, Intel Xeon).", "HSE06 single point in VASP, 4 runs (164 atoms): 1,537 to 2,194 s each on 16 vCPUs (AMD EPYC, Intel Xeon)."]}